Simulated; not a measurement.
{"formula": "Mg2P2O7", "space_group": "P2_1/c", "property": "spin–orbit splittings at the band edges", "method": {"name": "r²SCAN with spin–orbit coupling", "program": "dft", "known_error": "In our tests on 11 semiconductors with no atom heavier than tellurium, r²SCAN's split-off energies were typically 5% under the measured ones (in Carrier and Wei, arXiv:cond-mat/0403409), while its gaps are usually too narrow, and its spin splittings have had only one test against measurement (Sakano et al., arXiv:1205.3005)."}, "notes": ["The bands, and so the gap, were made self-consistent with spin–orbit coupling, with no atom moved.", "The crystal has an inversion, which with time reversal keeps every level twofold, so no band's spins are split.", "Coordinates of k are in the reciprocal axes of the conventional cell.", "The remaining notes are on the crystal's structure and ground state.", "The gap in r²SCAN is typically 20 to 30% too narrow, by our tests."], "structure": {"cell": {"a": 6.954, "b": 8.29, "c": 9.07, "beta": 113.76}, "sites": [["Mg", "4e", 0.1967, 0.06, 0.3235], ["Mg", "4e", 0.2677, 0.0703, 0.8904], ["P", "4e", 0.0304, 0.7258, 0.9665], ["P", "4e", 0.4422, 0.732, 0.2589], ["O", "4e", 0.019, 0.0902, 0.6563], ["O", "4e", 0.0526, 0.6114, 0.3959], ["O", "4e", 0.124, 0.236, 0.4529], ["O", "4e", 0.2501, 0.6702, 0.0992], ["O", "4e", 0.3782, 0.2412, 0.2965], ["O", "4e", 0.3848, 0.6103, 0.811], ["O", "4e", 0.4774, 0.5974, 0.3816]], "relaxed_in": "r²SCAN", "starting_structure": "a calculated one from the Materials Project"}, "values": {"r²SCAN_gap_without_the_coupling_eV": 6.12, "r²SCAN_gap_with_the_coupling_eV": 6.12, "valence_top_at": "zone-boundary point k = (0.5, 0, 0)", "conduction_bottom_at": "Γ", "valence_spin_splitting_meV": 0, "valence_spin_splitting_coefficient_α_eV_Å": 0, "conduction_spin_splitting_meV": 0, "conduction_spin_splitting_coefficient_α_eV_Å": 0}, "ground_state": {"method": "r²SCAN", "program": "dft", "energy_above_hull_meV_per_atom": 0, "magnetic_order": "none"}, "notes_on_the_results": {"notes": ["Without the coupling, neither edge is a threefold level that lies clear of the other bands, so no split-off energy is given."]}, "run_times": {"this_property": ["r²SCAN+SOC single point with band energies (44 atoms, 24 k-points, with a search for the band edges over many further k-points): 48 s on 16 vCPUs (AMD EPYC)."]}}